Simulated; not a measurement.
{"formula": "Bi3V16O32", "space_group": "P1", "property": "band gap", "method": {"name": "HSE06, without phonons or spin–orbit coupling", "program": "dft", "known_error": "In our tests on seven magnetic oxides of Ti or V, HSE06's gap was 0.9 to 2.2 eV wider than the measured one."}, "notes": ["Whether the gap is direct is left open, since the calculated cell is nearly 4 copies of a smaller one, whose bands it folds together.", "Spin–orbit coupling, which is left out, may narrow or close this gap.", "In our tests on 266 insulators with bismuth, it took 0.45 eV off the gap in the median, and up to 1.7.", "HSE06 can hold up moments and open a false gap in a compound that is really a metal, as many with one d electron or a mixed valence are.", "HSE06 with spin–orbit coupling isn't set up here for magnets.", "The remaining notes are on the crystal's structure and ground state.", "The ground state's band edges weren't searched for again with spin–orbit coupling, so its gap with that may be too wide. The ground state's two gaps alone don't show whether spin–orbit coupling has inverted the bands.", "r²SCAN+U can choose the wrong magnetic order, or give one to a crystal that really has none."], "caution": "The crystal's structure or ground state is in some doubt; see the notes after the results.", "structure": {"cell": {"a": 7.086, "b": 8.34, "c": 10.25, "alpha": 99.89, "beta": 99.17, "gamma": 96.52}, "sites": [["Bi", "1a", 0.0066, 0.009, 0.0095], ["Bi", "1a", 0.0146, 0.7591, 0.7317], ["Bi", "1a", 0.0279, 0.4983, 0.4607], ["V", "1a", 0.2024, 0.4494, 0.9522], ["V", "1a", 0.2044, 0.2005, 0.7076], ["V", "1a", 0.1996, 0.9545, 0.4532], ["V", "1a", 0.2049, 0.7039, 0.2031], ["V", "1a", 0.4867, 0.8233, 0.9896], ["V", "1a", 0.4918, 0.5753, 0.7389], ["V", "1a", 0.4897, 0.322, 0.486], ["V", "1a", 0.4935, 0.0765, 0.2366], ["V", "1a", 0.5397, 0.1856, 0.9838], ["V", "1a", 0.5377, 0.4316, 0.2313], ["V", "1a", 0.5375, 0.9353, 0.7292], ["V", "1a", 0.5415, 0.687, 0.4772], ["V", "1a", 0.8239, 0.3085, 0.7603], ["V", "1a", 0.8295, 0.5524, 0.0118], ["V", "1a", 0.8254, 0.0611, 0.5151], ["V", "1a", 0.8241, 0.8055, 0.2651], ["O", "1a", 0.0564, 0.2331, 0.8582], ["O", "1a", 0.053, 0.4945, 0.1008], ["O", "1a", 0.0586, 0.9746, 0.6148], ["O", "1a", 0.0569, 0.7182, 0.3632], ["O", "1a", 0.3013, 0.4285, 0.7868], ["O", "1a", 0.305, 0.1756, 0.5387], ["O", "1a", 0.3134, 0.6798, 0.0315], ["O", "1a", 0.3024, 0.9314, 0.2905], ["O", "1a", 0.3574, 0.5258, 0.5433], ["O", "1a", 0.351, 0.0154, 0.0371], ["O", "1a", 0.3587, 0.7735, 0.7946], ["O", "1a", 0.3775, 0.2797, 0.2954], ["O", "1a", 0.3853, 0.3658, 0.0466], ["O", "1a", 0.3906, 0.1147, 0.7937], ["O", "1a", 0.3884, 0.8578, 0.5447], ["O", "1a", 0.3981, 0.6086, 0.297], ["O", "1a", 0.6321, 0.901, 0.1692], ["O", "1a", 0.6388, 0.3957, 0.6712], ["O", "1a", 0.64, 0.651, 0.924], ["O", "1a", 0.6392, 0.1424, 0.4239], ["O", "1a", 0.6566, 0.2386, 0.1695], ["O", "1a", 0.6698, 0.9827, 0.9242], ["O", "1a", 0.6701, 0.7361, 0.6724], ["O", "1a", 0.6736, 0.4922, 0.4254], ["O", "1a", 0.7193, 0.5753, 0.1798], ["O", "1a", 0.7202, 0.333, 0.9263], ["O", "1a", 0.7286, 0.082, 0.6827], ["O", "1a", 0.7139, 0.8292, 0.4351], ["O", "1a", 0.9703, 0.7892, 0.104], ["O", "1a", 0.9697, 0.5325, 0.8556], ["O", "1a", 0.9735, 0.2777, 0.6096], ["O", "1a", 0.9733, 0.0148, 0.3682]], "relaxed_in": "r²SCAN+U (U = 1 eV on V)", "starting_structure": "a calculated one from the Materials Project"}, "values": {"band_gap_eV": 0.95, "gap_type": null, "least_direct_gap_eV": null, "band_gap_with_spin_orbit_eV": null, "sizes_of_the_largest_moments_within_atomic_spheres_μB": {"V": 1.45, "O": 0.11}}, "ground_state": {"method": "r²SCAN+U", "program": "dft", "energy_above_hull_meV_per_atom": 13, "band_gap_eV": 0.24, "band_gap_with_spin_orbit_eV": 0.11, "magnetic_order": "ferromagnetic", "kind_of_order_is_decided_in_this_method": false}, "notes_on_the_results": {"notes": ["The remaining notes are on the crystal's structure and ground state.", "The magnetic order is undecided, since the lowest states are too close to rank with confidence.", "The gap depends on the order: in r²SCAN+U and on the same k-points, another state, with opposed spins and no net moment, has a gap that is 0.11 eV wider."]}, "run_times": {"this_property": ["HSE06 single point with band energies, 5 runs (51 atoms, 12 k-points, spin-polarised): from 3.9 min (bands at 9 k-points) to 4.6 min (bands at 15 k-points) on 32 vCPUs (AMD EPYC), summing to 22 min.", "PBEsol+U single point, 2 runs (51 atoms, 6 k-points, spin-polarised): 72 to 83 s each on 4 vCPUs (AMD EPYC).", "PBEsol+U search for the lowest filling of the orbitals (51 atoms, 6 k-points, spin-polarised, light settings): 3.3 min on 16 vCPUs (AMD EPYC).", "Together these used 13 vCPU-hours."]}}